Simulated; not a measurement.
{"formula": "Mg2ZnO3", "space_group": "Cmc2_1", "property": "point defect", "of": {"defect": "O vacancy", "site": ["O", "4a", 0, 0.3329, 0.8865]}, "method": {"name": "r²SCAN supercell at one k-point, searched from several starting structures in PBEsol, corrected for its size, and set against HSE06's band edges", "program": "VASP 6.6.1, with our DFT code for the band edges and the permittivity, and pydefect 0.10.1 for the correction", "known_error": "Seven anion vacancies' levels were 0.6 eV from measured ones on average; formation energies were 0.5 eV off for Schottky and Frenkel pairs, nearly all in halides, and a like calculation of neutral oxygen vacancies was 0.8 eV off."}, "notes": ["The remaining notes are on the crystal's structure and ground state.", "The gap in r²SCAN is typically 20 to 30% too narrow, by our tests."], "caution": "Some of these results are doubtful; see the notes after them.", "values": {"host_band_gap_eV": 4.3, "stable_charges": [2, 1, 0], "further_charges_may_be_stable": true, "transition_levels": [{"charges": "+2/+1", "above_valence_band_eV": 2.0, "below_conduction_band_eV": 2.29}, {"charges": "+1/0", "above_valence_band_eV": 2.27, "below_conduction_band_eV": 2.03}], "formation_energy_with_fermi_level_at_valence_band_top_eV": {"+2": -2.39, "+1": -0.39, "0": 1.88}, "formation_energy_with_fermi_level_in_mid_gap_eV": 1.76, "growth_for_these_energies": {"favours_the_defect": "most", "chemical_potentials_from_elements_at_0_K_eV": {"O": -3.27}, "in_equilibrium_with": ["the phases into which the crystal would decompose, in its place", "elemental Zn", "solid ZnO from the Materials Project"]}, "opposite_growth": {"chemical_potentials_from_elements_at_0_K_eV": {"O": -1.1}, "in_equilibrium_with": ["the phases into which the crystal would decompose, in its place", "O₂ gas at 1000 K and 1 bar"], "adds_to_formation_energy_eV": 2.17}, "unpaired_electrons": {"+2": 0, "+1": 1, "0": 0}, "capture_of_a_carrier": {"charge_before": 0, "captures": "hole", "zero_phonon_line_eV": 2.27, "relaxation_energy_eV": 1.11, "mean_phonon_energy_meV": 41, "huang_rhys_factor": 27.1, "classical_barrier_to_nonradiative_capture_eV": 0.3, "emission_peak_if_radiative_eV": 1.15, "emission_width_at_300_K_eV": 0.62}}, "structure": {"cell": {"a": 9.781, "b": 5.645, "c": 5.131}, "sites": [["Mg", "8b", 0.1663, 0.168, 0], ["Zn", "4a", 0, 0.3324, 0.4979], ["O", "4a", 0, 0.3329, 0.8865], ["O", "8b", 0.1677, 0.1648, 0.3856]], "relaxed_in": "r²SCAN", "starting_structure": "a calculated one from the Alexandria database"}, "ground_state": {"method": "r²SCAN", "program": "our DFT code", "energy_above_hull_meV_per_atom": 72, "magnetic_order": "none"}, "notes_on_the_results": {"notes": ["Charges from +2 to 0 were calculated, in a supercell of 72 atoms whose images lie 9.8 Å apart. There, at one mean-value k-point, away from Γ, VASP relaxed seven defect structures with PBEsol, and then, with r²SCAN, the best at each charge that the defect held. A relaxation stops, often at its first step in the second functional, once it is predicted to gain under 4 meV more in the first or 8 meV in the second, and that gain is counted. One that runs out of steps may have up to 50 meV left. The size correction (after Kumagai and Oba) uses a static permittivity of 6.1 to 7.3 by axis. Of two sites it is on the one that is lowest at a charge of +2, by 0.18 eV in PBEsol. Its other charges were started only there, and on another site its levels may differ.", "Aligned by the mean electrostatic potential, HSE06's valence-band top lies 0.87 eV below r²SCAN's, and its conduction-band bottom 0.26 eV above r²SCAN's, whose gap is 3.17 eV with the supercell's settings. Unless it is said below, a deep level stays put while those edges move, so its depth changes by that edge's shift.", "At a charge of +2, its 2 nearest Mg (at first 1.96 Å away) move about 0.35 Å outwards, and its 2 nearest Zn (at first 1.98 Å away) move about 0.45 Å outwards. At a charge of +1, with one unpaired electron and 66% of the atoms' spin on two Zn and six O, its 2 nearest Mg (at first 1.96 Å away) move about 0.1 Å outwards, and its 2 nearest Zn (at first 1.98 Å away) move about 0.1 Å outwards. At a charge of 0, its 2 nearest Mg (at first 1.96 Å away) move by under 0.05 Å on average, and its 2 nearest Zn (at first 1.98 Å away) move about 0.25 Å inwards.", "These energies put the crystal 72 meV per atom above its competing phases of other formulas, so it is taken as level with them, which narrows the chemical potentials' range or fixes them.", "At a charge of 0 the defect can capture a hole from the valence-band top, which frees 2.27 eV. The atoms then move, by 4.3 amu^½ Å in mass-weighted distance, and give 1.11 eV to phonons, so the emission peaks at 1.15 eV. Of that relaxation, 0.30 eV is the correction for the cell's size, mostly for the ions' polarisation beyond it. The motion and its forces are only those within the cell. By the forces that set off that motion, the phonons' mean energy is 41 meV, and so the Huang–Rhys factor is 27. That makes the band 0.50 eV wide at half its height in the cold, and 0.62 eV at 300 K. The two states' parabolas cross 0.30 eV up, which is the classical barrier to capture without light. Any error in HSE06's gap passes into these energies. Stiff modes rule the phonons' mean energy, so the Huang–Rhys factor is a lower bound. The hole is taken from its band's edge, though by this method it first traps itself in this crystal, by 0.38 eV, which would lower the zero-phonon line by as much. In our tests in GaN, this method's emission peaks were 0.15 to 0.9 eV too low.", "No run was made at a negative charge, since the search stops where PBEsol shows no level of the defect's own for more electrons, so such a state isn't ruled out.", "O₂ is taken as no richer than at 1000 K and 1 bar, and all else is at 0 K. With the Fermi level less than 1.20 eV above the valence-band top its energy is below zero, so it would form until it had pushed the Fermi level back. No growth is in equilibrium with so unstable a crystal. Its own atoms' chemical potentials are on average 0.07 eV higher than those that are used, and one element's may be many times that, which would shift the formation energies, but not the levels.", "HSE06 often makes so wide a gap too narrow, by a few tenths of an eV or, in the widest, by over 2 eV, so levels may lie further from one edge or both than is given, and one just inside the true gap may be missed. The edges' error also passes into the formation energies of charged states, and of those with a shallow or localised carrier.", "The remaining notes are on the crystal's structure and ground state.", "Another structure of this formula, one from the Materials Project in space group P-3m1, lies 38 meV per atom below the crystal."]}, "run_times": {"this_property": ["Our DFT code, r²SCAN single point (12 atoms, 72 k-points): 8 s on 4 vCPUs (AMD EPYC).", "Our DFT code, HSE06 single point (12 atoms, 36 k-points): 18 s on 16 vCPUs (AMD EPYC).", "Our DFT code, r²SCAN single point with band energies (12 atoms, 150 k-points, bands at 4 k-points): 12 s on 4 vCPUs (AMD EPYC).", "Our DFT code, r²SCAN DFPT Γ-point phonons, permittivity and Born charges with their ground state (12 atoms, 72 k-points, further k-points of its own for the field's response): 24 s on 16 vCPUs (AMD EPYC).", "pydefect, finite-size charge corrections, 9 runs: 2 to 3 s each on 4 vCPUs (AMD EPYC), summing to 23 s.", "Its runs, timed or not, include those on the perfect crystal, and any on an element, but not those behind its hull of competing phases."]}}